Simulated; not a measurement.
{"formula": "V3Ir", "space_group": "Pm-3n", "property": "sound speeds, the Debye temperature, and rough estimates of the thermal conductivity", "method": {"name": "Christoffel's equation for sound, starting from the crystal as relaxed in vdW-DF2", "program": "VASP 6.6.1", "run_in": "vdW-DF2", "by_quantity": ["Debye temperature, longitudinal speed of sound, transverse speed of sound: vdW-DF2, from the elastic constants"], "in_general": "The elastic constants, from strained cells in the ground state's own method, give the speeds and the Debye temperature. Cahill's model gives the conductivity of a glass, and Slack's formula a rough one for the crystal, with no scattering calculated and the anharmonicity guessed from Poisson's ratio. In our test on 51 measured crystals, with r²SCAN's elastic constants, Slack's was typically off by a factor of 2.6, either way. The ground state's own program gives the stresses. Our own scripts fit the elastic constants to them, and apply the published formulas."}, "structure": {"cell": {"a": 4.873}, "sites": [["V", "6c", 0.25, 0, 0.5], ["Ir", "2a", 0, 0, 0]], "relaxed_in": "vdW-DF2", "starting_structure": "a measured one from the Crystallography Open Database"}, "values": {"longitudinal_sound_speed_of_a_polycrystal_in_km/s": 5.88, "shear_sound_speed_of_a_polycrystal_in_km/s": 3.21, "Debye_mean_of_the_sound_speeds_in_km/s": 3.56, "highest_sound_speed_in_any_direction_in_km/s": 6.28, "lowest_sound_speed_in_any_direction_in_km/s": 2.9, "acoustic_impedance_of_a_polycrystal_in_MRayl": 58.3, "Debye_temperature_from_the_elastic_constants_in_K": 435, "least_lattice_thermal_conductivity_at_300_K_by_Cahill's_model_in_W/(m_K)": 1.0, "lattice_thermal_conductivity_at_300_K_by_Slack's_formula_in_W/(m_K)": null}, "notes_on_the_results": {"notes": ["Sound, from the elastic constants by VASP's vdW-DF2: in a polycrystal 5.88 km/s lengthwise and 3.21 in shear, from a bulk modulus of 207 GPa, a shear modulus of 102 GPa and a density of 9.90 g/cm³. Its acoustic impedance is 58.3 MRayl.", "The three waves' speeds in km/s are 6.28, 2.90 and 2.90 along a. Over all directions they range from 2.90 to 6.28.", "Debye temperature: 435 K, from a mean speed of 3.56 km/s, which is over the single crystal's directions and weights the slowest waves most.", "Cahill's model gives 1.00 W/(m K) at 300 K for the conductivity that its lattice would have as a glass, which is roughly the least that it could have.", "In vdW-DF2 it is a metal, whose electrons carry and scatter heat, so Slack's estimate is left out."]}, "run_times": {"this_calculation": ["The learned potential PET-OMat, finite-difference Hessian to precondition DFT's relaxation, 2 runs (8 atoms): 11 s each on 4 vCPUs (AMD EPYC).", "VASP, vdW-DF2 relaxation in a fixed cell for the elastic constants, 2 runs (8 atoms, 14×14×14 k-mesh, 3 steps): 20 to 24 min each on 16 vCPUs.", "Together these used 12 vCPU-hours."]}}